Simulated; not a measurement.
{"formula": "Mn2Ga3", "space_group": "P-3m1", "property": "magnetic ground state among collinear orders", "method": {"name": "r²SCAN", "program": "dft", "known_error": "On metals of V to Ni other than oxides and halides in our tests, it told rightly whether a magnet has a net moment or is an antiferromagnet in 82 of 96, made strong magnets' net moments 14% too large on average, and gave moments to 13 of 22 that have no magnetic order. Its competing phases and elements may have used any of our builds. Put on one zero, their energies agreed within 0.13 meV per atom in nine of ten, but about one magnetic run in fifty ended in another state."}, "notes": ["The moments are spins alone, and a site's is that within a sphere whose radius is about 0.4 of its atom's shortest bond.", "A label such as Ga1 counts that element's sites, in the structure's order.", "Moments that are too large can reverse the polarisation's sign, as they do in iron.", "In our tests r²SCAN made most magnetic metals' net moments too large, a few by over half. A weak moment can be several times too large, and even a large one may not be real.", "r²SCAN's large moments on Mn made several metals' volumes over 5% too large in our tests."], "caution": "Some of these results are doubtful; see the notes after them.", "values": {"magnetic_order": "ferromagnetic", "kind_of_order_is_decided_in_this_method": false, "net_moment_μB_per_formula_unit": 6.59, "magnetisation_T": 0.96, "site_moments_μB": {"Mn": 3.38, "Ga1": -0.1, "Ga2": -0.09}, "spin_polarisation_at_fermi_level_percent": -33, "list_of_orders": [{"order": "parallel spins", "energy_meV_per_magnetic_atom": 0}, {"order": "spins opposed in none of the Mn–Mn pairs at 2.84 Å and all at 4.43 Å", "energy_meV_per_magnetic_atom": 12.8}, {"order": "spins opposed in 1/6 of the Mn–Mn pairs at 2.84 Å and 1/3 at 4.43 Å", "energy_meV_per_magnetic_atom": 38}, {"order": "spins opposed in 1/3 of the Mn–Mn pairs at 2.84 Å and 2/3 at 4.43 Å", "energy_meV_per_magnetic_atom": 59}, {"order": "spins opposed in all of the Mn–Mn pairs at 2.84 Å and none at 4.43 Å", "energy_meV_per_magnetic_atom": 123}]}, "structure": {"cell": {"a": 4.24, "c": 5.128}, "sites": [["Mn", "2d", "1/3", "2/3", 0.1396], ["Ga", "1a", 0, 0, 0], ["Ga", "2d", "1/3", "2/3", 0.6329]], "relaxed_in": "r²SCAN", "starting_structure": "a calculated one from the Alexandria database"}, "ground_state": {"method": "r²SCAN", "program": "dft", "energy_above_hull_meV_per_atom": 53}, "notes_on_the_results": {"notes": ["By their coarse meshes of k-points, the list's energies can be several meV off.", "The polarisation is averaged over about 0.1 eV, and is negative since it favours the minority spin.", "Learned potentials relaxed some other structures of this formula and put them higher, and DFT didn't calculate them, so one may still be lower.", "The magnetic order is undecided, since the lowest states are too close to rank with confidence. One of them has opposed spins and no net moment, and the values are for another.", "This is the lowest state found from nine collinear starts. The list's distances and energies, per Mn, are from rougher runs with fewer k-points, on the structure relaxed from parallel spins. With the two compared states relaxed and with the full k-points, the best other state lies 0.2 meV per Mn higher. The list leaves out further states, from +112 up."]}}